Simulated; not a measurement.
{"formula": "Y3Pt12Ga", "space_group": "P4/mmm", "property": "orbital make-up of the electronic states", "method": {"name": "r²SCAN, with Löwdin's projections of the states", "program": "our DFT code", "known_error": "In our tests on 61 crystals, our DFT code and VASP agreed within 0.05 eV on a centre and 1 point on a share nine times in ten, but another choice of orbitals often changes a share by 10 to 60% of itself, and typically moves a centre by 0.1 eV, or by 0.3 for an early metal's d and 0.7 for a metal's p."}, "notes": ["Our DFT code projects the states on free atoms' orbitals, made orthogonal by Löwdin's method, and our own script averages over energy, so counts and shares are approximate.", "A shell's centre is the mean energy of the middle 80% of its filled states, over all its element's atoms, and its marks are the means around their 10% and 90% points. Its count includes its share of the bonds, so a formally empty shell has one too.", "Energies are from the Fermi level, and states are counted down to −12 eV, or −17 for Y 4d, Ga 4s and Ga 4p. A shell may have gaps between its marks, so its centre is a mean and needn't be a level. Weight in a distant band can pull a mark far out, and the centre too.", "Densities of states are of both spins, and are converged to about 5%, except beside narrow peaks and in dips. Those at the Fermi level are averaged over about 0.1 eV, so beside a steep edge they take in its tail.", "The rest of the states lies in shells that aren't named, such as most elements' outer s, or in no orbital, as between the atoms. Most metals' empty p shells aren't projected on, so their neighbours' counts and shares take in part of that weight.", "The d shell of Y is wide enough to take in part of the neighbours' states, so its weight in the filled states and at the Fermi level can be too high.", "These states are calculated without spin–orbit coupling, which would split Pt 5d."], "values": {"filled_shells": {"Y 4d": {"electrons_per_atom": 2.2, "centre_eV": -3.37, "lower_mark_eV": -5.7, "upper_mark_eV": -0.7}, "Pt 5d": {"electrons_per_atom": 9.0, "centre_eV": -3.12, "lower_mark_eV": -5.3, "upper_mark_eV": -1.1}, "Ga 4s": {"electrons_per_atom": 1.3, "centre_eV": -6.81, "lower_mark_eV": -9.6, "upper_mark_eV": -0.9}, "Ga 4p": {"electrons_per_atom": 2.1, "centre_eV": -4.99, "lower_mark_eV": -7.4, "upper_mark_eV": -1.6}}, "states_at_the_fermi_level_per_eV_per_atom": 0.67, "mean_states_per_eV_per_atom_in_ranges_from_the_fermi_level": {"−1.5 to 0 eV": 0.85, "−0.3 to 0 eV": 0.82, "0 to 0.3 eV": 0.48, "0 to 1.5 eV": 0.19}, "shares_at_the_fermi_level_percent": {"Pt 5d": 83, "Y 4d": 5, "Ga 4p": 1, "the rest": 10}, "states_at_the_fermi_level_per_eV_per_atom_of_its_element": {"Y 4d": 0.19, "Pt 5d": 0.75, "Ga 4s": 0.015, "Ga 4p": 0.13}}, "structure": {"cell": {"a": 4.068, "c": 16.087}, "sites": [["Y", "1a", 0, 0, 0], ["Y", "2g", 0, 0, 0.2561], ["Pt", "1c", 0.5, 0.5, 0], ["Pt", "1d", 0.5, 0.5, 0.5], ["Pt", "2h", 0.5, 0.5, 0.2579], ["Pt", "4i", 0, 0.5, 0.1286], ["Pt", "4i", 0, 0.5, 0.3865], ["Ga", "1b", 0, 0, 0.5]], "relaxed_in": "r²SCAN", "starting_structure": "a calculated one from the Alexandria database"}, "ground_state": {"method": "r²SCAN", "program": "our DFT code", "energy_above_hull_meV_per_atom": 10, "magnetic_order": "none"}, "notes_on_the_results": {"notes": ["Within 1.5 eV of the Fermi level the density of states, per eV and atom and averaged over about 0.1 eV, is highest (1.25) at the lower end of that range. Within 1.5 eV of the Fermi level it is lowest (0.064) at +0.80 eV."]}, "run_times": {"this_property": ["Our DFT code, r²SCAN single point with density of states (16 atoms, 243 k-points, 1,024-point k-mesh for the density of states): 22 s on 16 vCPUs (AMD EPYC)."]}}